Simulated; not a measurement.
{"formula": "Zn2SnSiAs4", "space_group": "I-42m", "property": "band gap under pressure", "method": {"name": "r²SCAN, from cells of slightly less and more volume with the shape and atoms relaxed, at 0 K", "program": "dft", "known_error": "In our tests of r²SCAN on nine mostly stiff crystals without moments, the gap's dE/d ln V was on average 1.0 eV from the measured one and its dE/dP 7 meV per GPa, though a soft crystal's error per GPa can be many times that."}, "notes": ["The slopes leave out spin–orbit coupling, which can change them."], "caution": "The crystal's structure or ground state is in some doubt; see the notes after the results.", "values": {"gap_slope_with_pressure_meV_per_GPa": 38.0, "gap_slope_with_log_volume_eV": -2.65, "least_direct_gap_slope_with_log_volume_eV": -4.33, "hydrostatic_bulk_modulus_GPa": 69.8}, "structure": {"cell": {"a": 5.702, "c": 11.432}, "sites": [["Zn", "4d", 0, 0.5, 0.25], ["Sn", "2a", 0, 0, 0], ["Si", "2b", 0, 0, 0.5], ["As", "8i", 0.2297, 0.2297, 0.3697]], "relaxed_in": "r²SCAN", "starting_structure": "a calculated one from the Alexandria database"}, "ground_state": {"method": "r²SCAN", "program": "dft", "energy_above_hull_meV_per_atom": 15, "band_gap_eV": 0.38, "band_gap_with_spin_orbit_eV": 0.3, "magnetic_order": "none"}, "notes_on_the_results": {"notes": ["With 1% less and more volume (steps of 0.01 in ln V), and the shape and atoms relaxed, the pressure changes by +0.71 and −0.68 GPa, which is a bulk modulus of 69.8 GPa. Each 1% of volume changes a by 0.34% and c by 0.32%.", "The r²SCAN gap changes by +25 meV when squeezed and by −28 meV when stretched, so dE/d ln V is −2.65 eV and dE/dP is 38.0 meV per GPa.", "The least direct gap changes by +43 meV when squeezed and by −44 meV when stretched, so its dE/d ln V is −4.33 eV and its dE/dP is 62.0 meV per GPa.", "The remaining notes are on the crystal's structure and ground state.", "In r²SCAN, a gap as narrow as this crystal's is often half the real one, or less."]}, "run_times": {"this_property": ["r²SCAN relaxation in a fixed cell, 5 runs (8 atoms, 200 k-points): from 18 s (1 step) to 31 s (3 steps) on 4 vCPUs (AMD EPYC), summing to 2.0 min.", "r²SCAN single point with band energies, 3 runs (8 atoms, 147 k-points, bands at 37 k-points): 20 to 22 s each on 4 vCPUs (AMD EPYC), summing to 63 s.", "Together these used 12 vCPU-minutes."]}}